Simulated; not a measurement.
{"formula": "Ba9Sr2Ca", "space_group": "P4/mmm", "property": "Bader charges", "method": {"name": "r²SCAN, with Bader's analysis of the density", "program": "our DFT code", "known_error": "In our tests on over 100 crystals, our DFT code's and VASP's mean charges of an element differed by 0.01 e in the median, and by about 0.3 e at most, in perchlorates, where our DFT code's match a calculation with all the electrons."}, "notes": ["Sites are numbered by element in the order of the structure's list, and are given only where an element's atoms differ by 0.05 e or more.", "A Bader charge is not an oxidation state: in a salt it's usually smaller, and in an alloy it also counts how the atoms share the space.", "Our own script averages the atoms' charges, and gives any maximum of the density on a bond between two like atoms of a non-metal or metalloid to those atoms."], "caution": "Some of these results are doubtful; see the notes after them.", "values": {"mean_charges_e": null}, "structure": {"cell": {"a": 7.017, "c": 15.46}, "sites": [["Ba", "1a", 0, 0, 0], ["Ba", "2e", 0, 0.5, 0.5], ["Ba", "2g", 0, 0, 0.3317], ["Ba", "4i", 0, 0.5, 0.1619], ["Sr", "2h", 0.5, 0.5, 0.3309], ["Ca", "1c", 0.5, 0.5, 0]], "relaxed_in": "r²SCAN", "starting_structure": "a calculated one from the Alexandria database"}, "ground_state": {"method": "r²SCAN", "program": "our DFT code", "energy_above_hull_meV_per_atom": 13, "magnetic_order": "ferromagnetic"}, "notes_on_the_results": {"notes": ["A run for this analysis departs from the ground state's: a moment differs by 0.65 μB. So one of the two isn't converged, or they are in different states. For that reason its figures, which follow, don't count as the crystal's values.", "Bader charges, in e, as each element's mean: Ba +0.25, Sr −0.55 and Ca −1.10.", "Where an element's atoms differ, their charges by site are: Ba1 −0.06, Ba2 +0.26, Ba3 +0.04 and Ba4 +0.41.", "The atoms' regions have mean volumes, in Å³, of: Ba 58.8, Sr 75.3 and Ca 81.7.", "The remaining notes are on the crystal's structure and ground state.", "DFT often gives a metal weak moments that the real one lacks, so this one's may not be real."]}, "run_times": {"this_property": ["Our DFT code, r²SCAN single point with Bader charges, 2 runs (12 atoms, 128 k-points, spin-polarised): 95 s to 2.7 min each on 16 vCPUs (AMD EPYC)."]}}